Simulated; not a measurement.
{"material": "amorphous SiO₂/largely crystalline HfO₂ with an oxide layer of 50% Ga and 50% In, at 10.9×10¹⁴ cations/cm²", "family": "thinner and thicker dipole layers between amorphous silica and largely crystalline hafnia", "design": {"dopant": "In", "codopant": "Ga", "share": 50, "cations": 12}, "added_cations_1e14_per_cm2": {"Ga": 5.44, "In": 5.44}, "method": "Learned potentials made this structure. NEP89 quenched the two films, and PET-MAD relaxed them, and then, with every mass set to 25 u, melted the middle of the stack at 5000 K, held it at 3200 K for 4.5 ps, cooled it to 1400 K in 9 ps and then to 100 K, and relaxed it. r²SCAN at 500 eV (PAW, Γ point, dipole correction) then relaxed it for up to 12 steps, towards 0.12 eV/Å. Atoms tagged 0 stayed where the potentials put them, and those tagged 2 moved as one body. The undoped stacks' and crystalline oxides' values were calculated beforehand in the DFT code, with the same PAW files. A threshold shift is the vacuum step of a blank, which is the same stack with a layer of HfO₂, less this stack's. The blank's layer has as many cations as this one. What HSE06 adds to the blank is taken from a blank with eight. No cell was tested for whether bonds still join the silica to the hafnia.", "check_against_measurements": "At this dose the method failed its check. With La, Al and Y, mean shifts from the blank were 0.37 V off, where predicting no shift gives 0.29, though the three came out in the measured order. From the stack with no layer, which wasn't the check's zero, they were 0.20 V off. The measured values were interpolated or scaled from other doses, and the other elements and quantities are unchecked at this one. No measured shift was compared for Ga. No measured shift was compared for In.", "limits": "There is no silicon channel, gate metal or fixed charge, and the layer was put at the interface by hand. The potentials have no explicit long-range electrostatics. PET-MAD's energies favour large dipoles more than r²SCAN's do, so it probably exaggerates differences between layers. The slab's free faces can set its gap. The melt's height is fixed by an assumed volume for each oxide, which the added thickness mostly repeats.", "note": "This is one small glass. Its step scatters from glass to glass by 0.6 to 1.2 V, depending on the layer, so only the mean of many is a prediction. A state's shares are as the DFT code divides it among the atoms, and another division would give other shares.", "zero_of_the_shifts": "The blank only adds HfO₂ to HfO₂, which should shift nothing, yet its vacuum step lies 0.41 ± 0.05 V from that of the stack with no layer, for an unknown cause. So the zero of these shifts is unsure by about that much, and those from the blank were mostly more negative than the measured ones. This layer's mean shift is negative from the blank and positive from the stack with no layer, so the calculation doesn't show which way it moves a threshold.", "threshold_shift_of_all_cells_V": {"mean": -0.045, "standard_error": 0.074, "cells": 126, "mean_from_the_stack_with_no_layer": 0.359}, "r2SCAN": {"vacuum_step_hafnia_less_silica_eV": -0.44, "slab_gap_eV": 1.956, "highest_filled_state_shares": {"Si": 0.0, "O": 0.96, "Hf": 0.04, "Ga": 0.0, "In": 0.01}, "lowest_empty_state_shares": {"Si": 0.05, "O": 0.5, "Hf": 0.01, "Ga": 0.02, "In": 0.42}, "threshold_shift_V": -1.788, "largest_force_left_eV_per_angstrom": 0.103, "dopants": {"Ga": {"effective_coordination_number": 4.14, "oxygen_bond_angstrom": 1.873, "share_of_its_oxygens_on_Si": 0.3, "share_of_its_oxygens_on_Hf": 0.7}, "In": {"effective_coordination_number": 4.91, "oxygen_bond_angstrom": 2.137, "share_of_its_oxygens_on_Si": 0.46, "share_of_its_oxygens_on_Hf": 0.58}}, "Si_O_Si_bridges": 39, "oxygens_on_one_Si": 18, "O_O_bonds": 0}, "structure_from_the_learned_potentials": {"cell_angstrom": [10.5, 10.5, 30.0], "elements": "Si O O O O O O Si O Si O O Si O Si Si O O O O O O O Si O Si Si Si O Si O O Si O Si O O O Si Si O O O O O O Si Si O O O O O O Si Si O O O O O Si Si O O O O Si O Si O Si O Hf Hf O Hf Hf Hf O O Hf Hf O O Hf Hf O Hf O O O O O O O Hf O Hf Hf O O O Hf O O O O O O Hf O O Hf O O O Hf O O O Hf O O O Hf O Hf O O O O O O O Hf Hf O Hf Hf O O O O O O O Ga Ga O O O O In O O O Ga In O In O O O O O Ga In Ga O In In O Ga", "tags": "000101010101000101100110101010011100000101101001111000110010110010111110122221212221221211212122211112212211221111111222222112211121212112212111111111111111111111111111111111", "positions_angstrom": [[4.192, 7.309, 6.352], [10.113, 2.678, 7.028], [5.676, 0.878, 5.23], [4.093, 4.807, 12.342], [7.445, 2.252, 6.736], [3.492, 7.414, 12.333], [2.158, 2.069, 6.507], [4.808, 7.613, 15.942], [2.629, 6.923, 6.125], [2.833, 0.947, 12.086], [1.363, 6.406, 8.453], [2.225, 5.719, 10.786], [7.486, 5.762, 8.686], [6.693, 7.176, 8.573], [5.198, 10.013, 6.049], [8.162, 0.341, 9.867], [8.448, 8.192, 6.486], [7.646, 5.11, 10.13], [8.61, 6.554, 12.048], [10.499, 6.681, 6.085], [5.989, 3.708, 5.362], [3.768, 3.079, 10.359], [0.618, 7.811, 10.88], [3.377, 1.341, 7.302], [6.038, 6.476, 16.05], [1.363, 6.176, 6.825], [6.326, 9.404, 14.016], [5.959, 2.256, 6.112], [3.98, 0.24, 11.151], [1.162, 3.162, 7.188], [6.44, 9.789, 7.07], [8.939, 3.839, 11.991], [0.972, 6.41, 10.046], [9.12, 0.132, 11.245], [8.837, 1.728, 7.333], [5.156, 6.067, 5.993], [8.263, 9.516, 8.889], [6.666, 4.734, 7.732], [5.213, 7.354, 9.19], [0.858, 2.746, 15.602], [4.788, 8.552, 5.446], [3.58, 2.195, 12.812], [4.722, 6.204, 10.2], [4.737, 2.256, 7.212], [6.604, 0.476, 10.316], [1.644, 3.34, 8.744], [6.424, 5.077, 6.138], [5.435, 10.042, 10.992], [5.967, 9.759, 12.497], [7.451, 1.582, 16.979], [9.471, 4.057, 19.05], [8.926, 6.031, 8.003], [8.643, 1.626, 8.94], [3.774, 10.405, 6.718], [4.392, 3.282, 11.88], [8.911, 5.269, 11.151], [4.245, 7.67, 7.95], [7.83, 5.786, 5.638], [5.293, 8.71, 10.11], [1.404, 4.589, 6.502], [8.71, 6.521, 15.566], [7.342, 5.639, 15.451], [8.938, 6.659, 6.492], [8.978, 0.225, 6.72], [2.004, 10.388, 12.922], [2.813, 1.052, 8.8], [10.261, 5.363, 10.288], [2.46, 2.347, 9.74], [1.67, 1.702, 11.064], [3.651, 6.082, 11.447], [3.477, 6.73, 15.929], [8.029, 9.513, 7.278], [2.632, 1.807, 18.979], [9.554, 1.423, 24.343], [4.306, 9.256, 23.242], [0.808, 7.818, 24.767], [6.055, 1.421, 24.344], [9.637, 0.18, 20.65], [9.554, 6.672, 24.342], [4.332, 6.711, 20.759], [2.556, 8.14, 22.95], [7.804, 9.259, 23.245], [2.556, 6.669, 24.339], [4.265, 4.202, 21.005], [0.802, 5.377, 24.709], [0.805, 4.006, 23.241], [9.458, 5.538, 20.627], [7.8, 5.379, 24.716], [4.33, 8.217, 19.362], [0.731, 6.77, 20.431], [7.806, 2.572, 24.769], [9.677, 9.202, 19.241], [6.056, 2.892, 22.954], [0.224, 9.017, 16.919], [7.806, 7.821, 24.77], [4.304, 7.818, 24.768], [7.804, 4.009, 23.244], [6.424, 0.126, 15.095], [9.165, 8.575, 15.632], [7.847, 8.288, 19.324], [7.944, 9.396, 21.094], [2.555, 2.889, 22.948], [4.303, 2.568, 24.768], [4.353, 2.97, 19.381], [7.8, 0.13, 24.718], [9.543, 0.17, 22.758], [2.3, 4.386, 19.035], [0.788, 1.468, 20.899], [0.808, 2.568, 24.767], [2.551, 0.165, 22.757], [2.478, 5.691, 20.616], [7.846, 4.338, 21.202], [6.298, 4.143, 19.243], [2.514, 0.3, 20.672], [1.989, 3.846, 15.992], [0.758, 2.384, 14.03], [7.782, 8.978, 17.148], [0.806, 9.256, 23.241], [9.554, 8.144, 22.954], [6.05, 0.169, 22.758], [0.802, 0.127, 24.711], [4.305, 4.007, 23.241], [2.552, 5.415, 22.756], [4.005, 9.327, 21.012], [5.766, 1.627, 18.765], [6.055, 6.67, 24.343], [6.049, 5.418, 22.756], [6.165, 5.583, 20.722], [0.76, 4.35, 21.139], [4.383, 1.426, 20.832], [4.306, 0.127, 24.713], [4.852, 8.589, 17.232], [6.056, 8.143, 22.954], [2.433, 9.664, 18.774], [9.543, 5.419, 22.757], [6.001, 0.072, 17.339], [0.707, 7.85, 18.657], [9.555, 2.894, 22.954], [2.555, 1.42, 24.341], [2.635, 5.344, 17.113], [4.305, 5.376, 24.712], [6.058, 9.611, 19.292], [9.254, 6.749, 18.716], [0.812, 6.294, 17.248], [7.49, 4.675, 16.803], [9.37, 0.168, 15.502], [7.843, 8.779, 13.95], [7.33, 3.522, 12.957], [5.99, 5.311, 17.764], [9.956, 3.286, 16.221], [1.244, 1.312, 16.516], [7.798, 6.816, 20.796], [8.174, 2.022, 13.651], [9.598, 5.135, 17.183], [7.811, 1.368, 20.524], [10.5, 8.412, 13.803], [5.182, 8.408, 14.588], [6.097, 0.562, 20.718], [7.825, 2.591, 18.839], [4.249, 0.665, 16.728], [9.208, 8.478, 12.181], [2.734, 7.002, 18.794], [0.892, 9.511, 21.149], [5.962, 3.007, 11.944], [9.853, 1.304, 18.677], [6.074, 6.842, 18.898], [2.686, 0.605, 17.527], [1.766, 8.369, 12.692], [10.21, 0.346, 17.158], [7.025, 4.862, 14.123], [9.993, 1.879, 12.54], [0.757, 2.93, 19.478], [4.404, 4.43, 17.614], [7.939, 1.279, 15.272]]}, "structure_after_r2SCAN": {"cell_angstrom": [10.5, 10.5, 30.0], "elements": "Si O O O O O O Si O Si O O Si O Si Si O O O O O O O Si O Si Si Si O Si O O Si O Si O O O Si Si O O O O O O Si Si O O O O O O Si Si O O O O O Si Si O O O O Si O Si O Si O Hf Hf O Hf Hf Hf O O Hf Hf O O Hf Hf O Hf O O O O O O O Hf O Hf Hf O O O Hf O O O O O O Hf O O Hf O O O Hf O O O Hf O O O Hf O Hf O O O O O O O Hf Hf O Hf Hf O O O O O O O Ga Ga O O O O In O O O Ga In O In O O O O O Ga In Ga O In In O Ga", "tags": "000101010101000101100110101010011100000101101001111000110010110010111110122221212221221211212122211112212211221111111222222112211121212112212111111111111111111111111111111111", "positions_angstrom": [[4.192, 7.309, 6.352], [10.113, 2.678, 7.028], [5.676, 0.878, 5.23], [4.205, 4.728, 12.296], [7.445, 2.252, 6.736], [3.605, 7.331, 12.283], [2.158, 2.069, 6.507], [5.005, 7.299, 15.632], [2.629, 6.923, 6.125], [2.86, 0.901, 12.075], [1.363, 6.406, 8.453], [2.278, 5.647, 10.784], [7.486, 5.762, 8.686], [6.693, 7.176, 8.573], [5.198, 10.013, 6.049], [8.167, 0.336, 9.845], [8.448, 8.192, 6.486], [7.679, 5.069, 10.102], [8.784, 6.367, 12.011], [10.499, 6.681, 6.085], [5.989, 3.708, 5.362], [3.75, 3.064, 10.337], [0.669, 7.731, 10.81], [3.377, 1.341, 7.302], [6.252, 6.199, 15.746], [1.363, 6.176, 6.825], [6.494, 9.225, 13.815], [5.959, 2.256, 6.112], [4.009, 0.259, 11.093], [1.162, 3.162, 7.188], [6.44, 9.789, 7.07], [9.01, 3.613, 11.763], [1.018, 6.311, 10.03], [9.168, 0.068, 11.15], [8.837, 1.728, 7.333], [5.156, 6.067, 5.993], [8.263, 9.516, 8.889], [6.666, 4.734, 7.732], [5.213, 7.354, 9.19], [1.07, 2.381, 15.306], [4.788, 8.552, 5.446], [3.609, 2.151, 12.788], [4.763, 6.155, 10.15], [4.737, 2.256, 7.212], [6.602, 0.486, 10.229], [1.644, 3.34, 8.744], [6.424, 5.077, 6.138], [5.45, 10.057, 10.924], [6.047, 9.738, 12.378], [7.703, 1.256, 16.816], [9.732, 3.658, 18.68], [8.926, 6.031, 8.003], [8.643, 1.626, 8.94], [3.774, 10.405, 6.718], [4.436, 3.195, 11.832], [8.993, 5.108, 11.068], [4.245, 7.67, 7.95], [7.83, 5.786, 5.638], [5.267, 8.714, 10.069], [1.404, 4.589, 6.502], [8.924, 6.231, 15.212], [7.541, 5.388, 15.101], [8.938, 6.659, 6.492], [8.978, 0.225, 6.72], [2.101, 10.268, 12.865], [2.813, 1.052, 8.8], [10.34, 5.223, 10.201], [2.45, 2.334, 9.734], [1.676, 1.647, 11.042], [3.728, 5.992, 11.413], [3.684, 6.404, 15.572], [8.029, 9.513, 7.278], [2.852, 1.368, 18.615], [9.793, 0.916, 23.954], [4.546, 8.749, 22.853], [1.047, 7.31, 24.378], [6.294, 0.914, 23.955], [9.878, -0.279, 20.289], [9.793, 6.165, 23.953], [4.578, 6.243, 20.396], [2.795, 7.632, 22.561], [8.043, 8.752, 22.856], [2.795, 6.162, 23.95], [4.49, 3.74, 20.622], [1.041, 4.869, 24.32], [1.044, 3.498, 22.852], [9.7, 5.091, 20.258], [8.039, 4.872, 24.327], [4.571, 7.765, 19.012], [0.954, 6.296, 20.043], [8.046, 2.064, 24.38], [9.894, 8.775, 18.863], [6.295, 2.384, 22.565], [0.431, 8.646, 16.571], [8.046, 7.313, 24.381], [4.544, 7.31, 24.379], [8.043, 3.502, 22.855], [6.665, -0.102, 14.916], [9.334, 8.278, 15.354], [8.068, 7.848, 18.976], [8.212, 8.895, 20.731], [2.795, 2.382, 22.56], [4.542, 2.061, 24.379], [4.548, 2.536, 19.005], [8.04, -0.377, 24.329], [9.782, -0.337, 22.37], [2.544, 3.95, 18.652], [1.027, 1.012, 20.561], [1.047, 2.06, 24.378], [2.79, -0.342, 22.368], [2.714, 5.236, 20.249], [8.086, 3.817, 20.779], [6.504, 3.733, 18.847], [2.729, -0.153, 20.305], [2.189, 3.485, 15.675], [0.942, 2.097, 13.726], [7.953, 8.637, 16.849], [1.045, 8.748, 22.852], [9.793, 7.637, 22.565], [6.29, -0.338, 22.369], [1.041, -0.38, 24.322], [4.544, 3.5, 22.852], [2.791, 4.908, 22.368], [4.218, 8.866, 20.636], [5.966, 1.206, 18.491], [6.295, 6.162, 23.954], [6.288, 4.911, 22.367], [6.393, 5.132, 20.352], [1.01, 3.876, 20.756], [4.568, 0.994, 20.503], [4.545, -0.381, 24.324], [5.033, 8.24, 16.942], [6.296, 7.635, 22.566], [2.607, 9.234, 18.388], [9.782, 4.912, 22.368], [6.226, -0.278, 17.068], [0.943, 7.462, 18.323], [9.794, 2.386, 22.565], [2.795, 0.913, 23.952], [2.864, 4.988, 16.765], [4.544, 4.868, 24.323], [6.283, 9.188, 18.998], [9.466, 6.337, 18.337], [1.034, 5.911, 16.899], [7.706, 4.344, 16.382], [9.55, -0.12, 15.218], [7.984, 8.57, 13.658], [7.409, 3.254, 12.735], [6.216, 4.91, 17.385], [10.146, 2.881, 15.908], [1.473, 0.942, 16.171], [8.029, 6.326, 20.43], [8.297, 1.823, 13.467], [9.81, 4.757, 16.822], [8.031, 0.866, 20.202], [10.629, 8.202, 13.62], [5.382, 8.176, 14.334], [6.28, 0.13, 20.391], [8.068, 2.24, 18.66], [4.482, 0.309, 16.4], [9.345, 8.3, 11.987], [2.971, 6.566, 18.445], [1.132, 9.013, 20.738], [5.977, 2.811, 11.792], [10.121, 0.889, 18.375], [6.304, 6.428, 18.536], [2.909, 0.164, 17.164], [1.897, 8.268, 12.627], [10.452, -0.02, 16.837], [7.129, 4.693, 13.755], [10.087, 1.728, 12.304], [1.0, 2.481, 19.109], [4.626, 4.06, 17.223], [8.183, 1.086, 15.102]]}, "run_times": ["melt and quench of 2 cells with the learned potential PET-MAD, 64 runs (174 atoms): 2,272 to 5,808 s each on 4 vCPUs (AMD EPYC, Intel Xeon).", "r²SCAN relaxation, 127 runs (174 atoms): 98 to 1,355 s each on 16 vCPUs (AMD EPYC, Intel Xeon).", "HSE06 single point, 4 runs (174 atoms): 565 to 763 s each on 16 vCPUs (AMD EPYC)."]}